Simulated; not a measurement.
{"formula": "Pd4Au5In", "space_group": "P-1", "property": "Mössbauer parameters", "of": {"nucleus": "197Au"}, "method": {"name": "r²SCAN", "program": "dft", "known_error": "Those of linear gold(I) were 11 to 38% too small, and those of square-planar gold(III) up to 1.9 mm/s off, most of all where the measured one is near zero."}, "notes": ["Spin–orbit coupling is left out, which can move the gradients at and beside Au and In. In our tests it moved some heavy elements' by next to nothing, and Bi's in Bi₂Se₃ by over half."], "values": {"sites": {"Au1": {"isomer_shift_mm_per_s": null, "quadrupole_splitting_mm_per_s": 1.45, "Vzz_1e21_V_per_m2": 13.5, "asymmetry": 0.27, "Vzz_axis": "at 83° to its shortest bond (to Au)"}, "Au2": {"isomer_shift_mm_per_s": null, "quadrupole_splitting_mm_per_s": 0.36, "Vzz_1e21_V_per_m2": 3.34, "asymmetry": 0.37, "Vzz_axis": "along its bonds to Au and In"}, "Au3": {"isomer_shift_mm_per_s": null, "quadrupole_splitting_mm_per_s": 0.4, "Vzz_1e21_V_per_m2": 3.67, "asymmetry": 0.41, "Vzz_axis": "at 56° to its shortest bond (to Pd)"}}}, "structure": {"cell": {"a": 4.802, "b": 5.715, "c": 6.569, "alpha": 76.12, "beta": 74.31, "gamma": 77.83}, "sites": [["Pd", "2i", 0.1952, 0.7959, 0.6057], ["Pd", "2i", 0.399, 0.6006, 0.197], ["Au", "1a", 0, 0, 0], ["Au", "2i", 0.2047, 0.3019, 0.5933], ["Au", "2i", 0.4018, 0.0969, 0.2054], ["In", "1c", 0, 0.5, 0]], "relaxed_in": "r²SCAN", "starting_structure": "a calculated one from the Alexandria database"}, "ground_state": {"method": "r²SCAN", "program": "dft", "energy_above_hull_meV_per_atom": 15, "magnetic_order": "none"}, "notes_on_the_results": {"notes": ["The parameters are for atoms at rest. Velocities are for the γ ray of 77.3 keV. The splitting has the sign of eQVzz, for the ground level's tabulated quadrupole moment Q of +547 mb (Stone, IAEA, INDC(NDS)-0833, 2021). A site's number counts its element's sites in the structure's order.", "At Au1 the isomer shift comes out as +0.10 mm/s.", "At Au2 the isomer shift comes out as +0.59 mm/s.", "At Au3 the isomer shift comes out as +0.37 mm/s.", "By Löwdin's projections in the DFT code, Au1's d orbitals hold 9.72 electrons, and dxy + dx²−y² − (dxz + dyz)/2 − dz² is +0.04, with z along the axis of Vzz; Au2's d orbitals hold 9.74 electrons, and dxy + dx²−y² − (dxz + dyz)/2 − dz² is +0.02, with z along the axis of Vzz; Au3's d orbitals hold 9.74 electrons, and dxy + dx²−y² − (dxz + dyz)/2 − dz² is +0.01, with z along the axis of Vzz. These counts move charge from anions to cations, so they compare only between sites with like neighbours, and to about 0.03 electron. A positive imbalance makes Vzz more positive, but uneven p orbitals, which aren't counted, often outweigh it.", "The isomer shift is against a source in Pt, from the density at the nucleus by a straight line that is fitted to the measured shifts of 12 sites. It misses those by nearly a fifth of their range, so the shift isn't given as a value."]}, "run_times": {"this_property": ["r²SCAN single point with electric field gradients (10 atoms, 2,431 k-points): 3.8 min on 16 vCPUs (Intel Xeon).", "r²SCAN single point with electric field gradients on a coarser k-mesh as a check (10 atoms, 1,210 k-points): 37 s on 16 vCPUs (Intel Xeon).", "r²SCAN single point (10 atoms, 560 k-points): 34 s on 16 vCPUs (AMD EPYC).", "Together these used 80 vCPU-minutes."]}}